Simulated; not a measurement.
{"formula": "Sb(N3)3", "space_group": "P-1", "property": "orbital make-up of the electronic states", "method": {"name": "r²SCAN+rVV10, with Löwdin's projections of the states", "program": "our DFT code", "known_error": "In our tests on 61 crystals, our DFT code and VASP agreed within 0.05 eV on a centre and 1 point on a share nine times in ten, but another choice of orbitals often changes a share by 10 to 60% of itself, and typically moves a centre by 0.1 eV, or by 0.3 for an early metal's d and 0.7 for a metal's p."}, "notes": ["Our DFT code projects the states on free atoms' orbitals, made orthogonal by Löwdin's method, and our own script averages over energy, so counts and shares are approximate.", "A shell's centre is the mean energy of the middle 80% of its filled states, over all its element's atoms, and its marks are the means around their 10% and 90% points. Its count includes its share of the bonds, so a formally empty shell has one too.", "What a shell has below the lowest energy that is counted, as in the 2s bands of N, O and F, is left out, so its count can be short.", "Energies are from the valence-band top, and states are counted down to −12 eV, or −17 for Sb 5s. A shell may have gaps between its marks, so its centre is a mean and needn't be a level. Weight in a distant band can pull a mark far out, and the centre too.", "The shares of the highest filled and the lowest empty state are means over any states that are degenerate with them. Those within 0.3 eV can differ, since a flatter band nearby can outweigh that state.", "The rest of the states lies in shells that aren't named, such as most elements' outer s, or in no orbital, as between the atoms.", "These states are calculated without spin–orbit coupling, which would split Sb 5p.", "The remaining notes are on the crystal's structure and ground state.", "r²SCAN makes azides too stable beside N₂. So an azide can seem stable though the real one would release energy by giving off N₂.", "In a crystal of molecules, the gap in r²SCAN+rVV10 was typically 35 to 45% narrower than by G₀W₀ in our tests."], "structure": {"cell": {"a": 6.537, "b": 6.851, "c": 6.912, "alpha": 83.31, "beta": 66.86, "gamma": 83.92}, "sites": [["Sb", "2i", 0.1714, 0.4487, 0.187], ["N", "2i", 0.1195, 0.3912, 0.845], ["N", "2i", 0.1309, 0.6526, 0.4235], ["N", "2i", 0.1947, 0.8176, 0.3612], ["N", "2i", 0.2, 0.9128, 0.8061], ["N", "2i", 0.2558, 0.9715, 0.3065], ["N", "2i", 0.269, 0.3383, 0.6846], ["N", "2i", 0.2837, 0.7919, 0.8822], ["N", "2i", 0.3774, 0.6615, 0.959], ["N", "2i", 0.4094, 0.288, 0.5366]], "relaxed_in": "r²SCAN+rVV10", "starting_structure": "a measured one from the Crystallography Open Database"}, "values": {"filled_shells": {"Sb 5s": {"electrons_per_atom": 1.8, "centre_eV": -7.34, "lower_mark_eV": -11.6, "upper_mark_eV": -1.1}, "Sb 5p": {"electrons_per_atom": 1.8, "centre_eV": -4.92, "lower_mark_eV": -9.3, "upper_mark_eV": -1.2}, "N 2p": {"electrons_per_atom": 3.2, "centre_eV": -5.06, "lower_mark_eV": -8.4, "upper_mark_eV": -1.0}}, "shares_within_0.3_eV_of_the_valence_band_top_percent": {"N 2p": 72, "Sb 5s": 15, "Sb 5p": 10, "the rest": 3}, "shares_within_0.3_eV_of_the_conduction_band_bottom_percent": {"N 2p": 54, "Sb 5p": 40, "the rest": 5}, "shares_of_the_highest_filled_state_percent": {"N 2p": 73, "Sb 5s": 16, "Sb 5p": 10, "the rest": 2}, "shares_of_the_lowest_empty_state_percent": {"N 2p": 56, "Sb 5p": 39, "the rest": 4}}, "ground_state": {"method": "r²SCAN+rVV10", "program": "our DFT code", "energy_above_hull_meV_per_atom": 613, "magnetic_order": "none"}, "run_times": {"this_property": ["Our DFT code, r²SCAN+rVV10 single point with density of states (20 atoms, 80 k-points, 720-point k-mesh for the density of states): 49 s on 16 vCPUs (AMD EPYC)."]}}